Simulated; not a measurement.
{"material": "amorphous SiO₂/largely crystalline HfO₂ with an oxide layer of 50% Al and 50% Sn", "family": "dipole layers between amorphous silica and largely crystalline hafnia", "design": {"dopant": "Al", "codopant": "Sn", "share": 50}, "added_cations_1e14_per_cm2": {"Al": 3.63, "Sn": 3.63}, "method": "Learned potentials made this structure. NEP89 quenched the two films, and PET-MAD relaxed them, and then, with every mass set to 25 u, melted the middle of the stack at 5000 K, held it at 3200 K for 4.5 ps, cooled it to 1400 K in 9 ps and then to 100 K, and relaxed it. r²SCAN at 500 eV (PAW, Γ point, dipole correction) then relaxed it for up to 12 steps, towards 0.12 eV/Å. Atoms tagged 0 stayed where the potentials put them, and those tagged 2 moved as one body. The undoped stacks' and crystalline oxides' values were calculated beforehand in the DFT code, with the same PAW files. A threshold shift is the vacuum step of a blank, which is the same stack with a layer of HfO₂, less this stack's.", "check_against_measurements": "This method missed its check: for six elements, differences between mean shifts were 0.32 V off, where 0.25 was allowed and predicting no change gives 0.44. That supports a large change's direction, and not its size. The other quantities are unchecked. Measured with Al alone, in other stacks: +40 mV for each 10¹⁴/cm² (Suarez-Segovia et al., IEEE Electron Device Letters), and +0.12 V for 0.56 nm of its oxide (Zheng et al., IEEE Transactions on Electron Devices, 2022). No measured shift was compared for Sn.", "limits": "There is no silicon channel, gate metal or fixed charge, and the layer was put at the interface by hand. The potentials have no explicit long-range electrostatics. PET-MAD's energies favour large dipoles more than r²SCAN's do, so it probably exaggerates differences between layers. The slab's free faces can set its gap. The melt's height is fixed by an assumed volume for each oxide, which the added thickness mostly repeats.", "note": "This is one small glass. Its step scatters from glass to glass by 0.6 to 1.2 V, depending on the layer, so only the mean of many is a prediction. A state's shares are as the DFT code divides it among the atoms, and another division would give other shares.", "zero_of_the_shifts": "The blank only adds HfO₂ to HfO₂, which should shift nothing, yet its vacuum step lies 0.26 ± 0.05 V from that of the stack with no layer, for an unknown cause. So the zero of these shifts is unsure by about that much, and those from the blank were mostly more negative than the measured ones.", "threshold_shift_of_all_cells_V": {"mean": 0.034, "standard_error": 0.079, "cells": 118, "mean_from_the_stack_with_no_layer": 0.298}, "r2SCAN": {"vacuum_step_hafnia_less_silica_eV": -0.435, "slab_gap_eV": 0.339, "highest_filled_state_shares": {"O": 0.94, "Si": 0.0, "Hf": 0.05, "Al": 0.0, "Sn": 0.0}, "lowest_empty_state_shares": {"O": 0.53, "Si": 0.01, "Hf": 0.01, "Al": 0.01, "Sn": 0.44}, "threshold_shift_V": -1.342, "largest_force_left_eV_per_angstrom": 0.918, "dopants": {"Al": {"effective_coordination_number": 3.88, "oxygen_bond_angstrom": 1.757, "share_of_its_oxygens_on_Si": 0.62, "share_of_its_oxygens_on_Hf": 0.44}, "Sn": {"effective_coordination_number": 4.97, "oxygen_bond_angstrom": 2.054, "share_of_its_oxygens_on_Si": 0.2, "share_of_its_oxygens_on_Hf": 0.7}}, "Si_O_Si_bridges": 41, "oxygens_on_one_Si": 14, "O_O_bonds": 0}, "structure_from_the_learned_potentials": {"cell_angstrom": [10.5, 10.5, 29.0], "elements": "O O Si O Si Si Si O O O O Si O O O O O O O Si O Si O Si O Si Si O O Si O Si O O O O O Si O O Si O Si Si O O Si O O O O Si Si O O O Si O Si O O O O O O O O Si O Si Si O O O O O Hf O O Hf Hf Hf O O Hf O O O O O Hf O O Hf Hf Hf Hf O O O O O Hf O Hf O O O Hf O O O O O O O Hf Hf Hf Hf Hf O Hf Hf O O O O O O Hf O O Hf O O O Hf O O Hf O O O O O O Al O O Al O O Sn O O O O Sn O Al Al O Sn O Sn", "tags": "1010111001001001011010101001001001000011101110100000010011100111011000101121211111112112222112121211112112212112222211111121211111112111122111111111111111111111111111", "positions_angstrom": [[3.457, 1.195, 9.889], [4.858, 1.587, 7.527], [4.916, 6.803, 9.436], [4.294, 5.002, 6.605], [0.74, 3.41, 11.246], [2.31, 0.646, 10.981], [3.208, 5.84, 14.306], [9.667, 4.363, 6.01], [8.791, 8.791, 8.153], [1.812, 4.525, 10.711], [9.619, 6.216, 7.673], [8.195, 3.984, 6.63], [6.71, 4.816, 13.266], [8.882, 0.385, 5.058], [7.023, 5.058, 6.274], [2.139, 7.195, 11.072], [2.601, 3.229, 5.794], [8.737, 1.066, 15.091], [7.615, 4.347, 10.861], [2.325, 1.642, 5.894], [4.539, 5.268, 15.092], [7.65, 1.052, 5.904], [4.123, 5.695, 10.305], [9.894, 7.629, 8.409], [6.765, 8.214, 12.891], [5.708, 5.776, 6.862], [1.197, 8.036, 6.134], [1.716, 9.739, 10.4], [0.794, 8.129, 7.731], [0.125, 5.529, 6.579], [5.401, 7.988, 10.432], [8.999, 10.402, 8.159], [2.305, 1.253, 7.498], [3.208, 5.444, 12.747], [0.942, 1.291, 5.152], [7.701, 0.554, 7.456], [5.988, 5.991, 8.45], [3.509, 1.893, 8.404], [9.359, 0.324, 9.643], [7.661, 6.982, 10.836], [2.129, 0.666, 14.091], [0.524, 9.231, 5.281], [6.802, 8.269, 11.242], [7.923, 7.626, 13.94], [2.737, 0.389, 12.563], [8.339, 3.732, 8.227], [2.769, 5.724, 11.206], [3.242, 3.494, 8.414], [4.696, 9.592, 6.97], [5.389, 7.23, 6.2], [7.774, 2.646, 5.851], [4.857, 0.524, 6.269], [4.173, 8.086, 6.878], [0.253, 8.639, 12.255], [3.883, 7.493, 8.372], [3.593, 0.827, 5.285], [8.413, 3.38, 9.841], [8.893, 8.927, 14.277], [0.993, 8.33, 10.902], [1.544, 5.079, 7.239], [6.196, 0.616, 5.371], [7.653, 1.968, 10.305], [10.279, 0.853, 17.195], [10.352, 7.638, 9.946], [0.556, 6.672, 5.513], [9.969, 3.469, 10.229], [0.409, 3.779, 12.759], [10.387, 0.167, 5.638], [2.803, 8.039, 6.017], [2.924, 4.26, 7.009], [8.275, 0.529, 10.852], [10.269, 0.291, 7.249], [4.928, 2.813, 20.712], [8.46, 1.156, 21.111], [6.059, 4.576, 22.118], [5.333, 5.012, 17.451], [1.784, 6.322, 23.095], [5.057, 6.324, 20.499], [10.259, 3.738, 15.562], [1.573, 6.379, 19.266], [6.538, 5.001, 15.268], [9.814, 9.798, 16.025], [6.583, 1.669, 13.038], [8.431, 8.095, 21.097], [9.469, 1.074, 22.873], [0.478, 1.04, 20.011], [2.935, 1.227, 19.396], [6.057, 1.076, 22.125], [8.255, 2.824, 23.219], [3.114, 8.074, 23.056], [6.947, 6.328, 21.5], [8.283, 9.031, 17.069], [2.011, 2.817, 17.499], [1.784, 9.82, 23.098], [4.07, 8.088, 21.264], [6.947, 2.825, 21.5], [1.326, 2.787, 19.424], [8.253, 6.318, 23.215], [0.965, 7.978, 20.137], [0.562, 4.66, 19.72], [2.58, 9.821, 21.259], [2.722, 6.485, 17.356], [9.471, 4.574, 22.86], [3.01, 0.018, 15.363], [6.28, 2.823, 17.691], [3.11, 1.072, 23.046], [0.032, 2.816, 22.156], [9.774, 2.816, 18.658], [6.947, 9.826, 21.503], [8.557, 4.46, 21.128], [2.573, 6.218, 21.233], [8.252, 9.82, 23.226], [0.032, 6.322, 22.159], [0.031, 9.82, 22.168], [6.056, 8.076, 22.127], [0.744, 4.569, 23.933], [4.004, 4.561, 21.17], [4.038, 1.065, 21.183], [6.31, 9.754, 17.272], [8.965, 4.714, 19.076], [3.279, 4.429, 16.962], [7.983, 4.203, 17.231], [9.469, 8.074, 22.868], [8.497, 7.983, 18.932], [3.112, 4.576, 23.045], [4.38, 2.755, 16.73], [7.457, 9.96, 19.493], [7.139, 3.164, 19.498], [6.45, 7.92, 18.393], [3.175, 4.693, 19.12], [4.797, 6.878, 18.298], [4.99, 9.821, 20.714], [0.744, 1.074, 23.942], [9.071, 0.794, 19.118], [9.895, 6.508, 18.487], [4.606, 8.428, 16.885], [6.751, 2.918, 15.559], [1.783, 2.821, 23.093], [0.743, 8.068, 23.94], [7.595, 6.158, 19.605], [1.432, 9.794, 19.524], [2.985, 7.404, 14.53], [3.382, 7.865, 19.374], [2.459, 2.953, 21.213], [0.637, 10.477, 14.239], [6.238, 10.468, 15.489], [5.253, 0.832, 18.017], [7.012, 1.304, 14.667], [2.148, 4.847, 15.105], [7.211, 6.888, 15.221], [7.822, 5.673, 12.008], [9.093, 0.545, 12.205], [2.063, 2.224, 14.4], [3.335, 1.112, 17.323], [7.232, 9.78, 10.779], [2.391, 9.869, 17.748], [8.785, 6.48, 13.208], [7.726, 1.375, 17.592], [2.689, 8.478, 16.183], [0.723, 8.474, 16.252], [1.0, 3.61, 14.388], [9.929, 9.848, 13.106], [9.962, 9.49, 18.964], [9.187, 2.488, 16.506], [1.284, 1.892, 11.051], [5.834, 3.158, 12.002]]}, "structure_after_r2SCAN": {"cell_angstrom": [10.5, 10.5, 29.0], "elements": "O O Si O Si Si Si O O O O Si O O O O O O O Si O Si O Si O Si Si O O Si O Si O O O O O Si O O Si O Si Si O O Si O O O O Si Si O O O Si O Si O O O O O O O O Si O Si Si O O O O O Hf O O Hf Hf Hf O O Hf O O O O O Hf O O Hf Hf Hf Hf O O O O O Hf O Hf O O O Hf O O O O O O O Hf Hf Hf Hf Hf O Hf Hf O O O O O O Hf O O Hf O O O Hf O O Hf O O O O O O Al O O Al O O Sn O O O O Sn O Al Al O Sn O Sn", "tags": "1010111001001001011010101001001001000011101110100000010011100111011000101121211111112112222112121211112112212112222211111121211111112111122111111111111111111111111111", "positions_angstrom": [[3.486, 1.238, 9.902], [4.858, 1.587, 7.527], [4.945, 6.845, 9.413], [4.294, 5.002, 6.605], [0.819, 3.573, 11.134], [2.293, 0.758, 10.961], [3.079, 6.118, 14.224], [9.667, 4.363, 6.01], [8.791, 8.791, 8.153], [1.883, 4.673, 10.6], [9.619, 6.216, 7.673], [8.195, 3.984, 6.63], [6.752, 5.077, 13.069], [8.882, 0.385, 5.058], [7.023, 5.058, 6.274], [2.229, 7.35, 10.916], [2.601, 3.229, 5.794], [8.588, 1.345, 14.976], [7.783, 4.556, 10.818], [2.325, 1.642, 5.894], [4.401, 5.558, 15.007], [7.65, 1.052, 5.904], [4.237, 5.739, 10.355], [9.894, 7.629, 8.409], [6.749, 8.324, 12.797], [5.708, 5.776, 6.862], [1.197, 8.036, 6.134], [1.644, 9.881, 10.367], [0.794, 8.129, 7.731], [0.125, 5.529, 6.579], [5.425, 8.075, 10.352], [8.999, 10.402, 8.159], [2.305, 1.253, 7.498], [3.145, 5.628, 12.694], [0.942, 1.291, 5.152], [7.701, 0.554, 7.456], [5.988, 5.991, 8.45], [3.509, 1.893, 8.404], [9.286, 0.479, 9.608], [7.761, 7.234, 10.707], [2.012, 0.917, 14.027], [0.524, 9.231, 5.281], [6.788, 8.436, 11.161], [7.878, 7.822, 13.924], [2.671, 0.549, 12.545], [8.339, 3.732, 8.227], [2.812, 5.873, 11.14], [3.242, 3.494, 8.414], [4.696, 9.592, 6.97], [5.389, 7.23, 6.2], [7.774, 2.646, 5.851], [4.857, 0.524, 6.269], [4.173, 8.086, 6.878], [0.318, 8.69, 12.26], [3.883, 7.493, 8.372], [3.593, 0.827, 5.285], [8.539, 3.492, 9.791], [8.82, 9.123, 14.245], [1.014, 8.429, 10.867], [1.544, 5.079, 7.239], [6.196, 0.616, 5.371], [7.702, 2.19, 10.507], [10.206, 1.215, 17.03], [10.36, 7.694, 9.95], [0.556, 6.672, 5.513], [10.084, 3.598, 10.063], [0.324, 4.018, 12.576], [10.387, 0.167, 5.638], [2.803, 8.039, 6.017], [2.924, 4.26, 7.009], [8.278, 0.619, 10.864], [10.269, 0.291, 7.249], [4.714, 3.176, 20.509], [8.224, 1.501, 20.943], [5.83, 4.938, 21.947], [5.245, 5.322, 17.284], [1.556, 6.684, 22.924], [4.837, 6.684, 20.356], [9.964, 4.076, 15.226], [1.358, 6.74, 19.129], [6.399, 5.265, 15.488], [9.645, 10.065, 16.039], [6.463, 1.616, 12.938], [8.194, 8.464, 20.916], [9.241, 1.436, 22.702], [0.227, 1.383, 19.862], [2.695, 1.587, 19.214], [5.829, 1.437, 21.955], [8.027, 3.185, 23.049], [2.885, 8.436, 22.886], [6.718, 6.69, 21.329], [8.015, 9.26, 16.907], [1.786, 3.214, 17.343], [1.556, 10.181, 22.928], [3.849, 8.469, 21.112], [6.719, 3.187, 21.33], [1.1, 3.11, 19.272], [8.025, 6.68, 23.044], [0.68, 8.34, 19.953], [0.369, 5.001, 19.559], [2.355, 10.183, 21.082], [2.536, 6.817, 17.182], [9.243, 4.936, 22.689], [2.911, 0.32, 15.286], [6.076, 3.026, 17.594], [2.881, 1.434, 22.875], [-0.196, 3.178, 21.986], [9.57, 3.177, 18.444], [6.719, 10.188, 21.332], [8.343, 4.786, 20.946], [2.338, 6.574, 21.062], [8.024, 10.182, 23.055], [-0.197, 6.683, 21.988], [-0.197, 10.182, 21.997], [5.828, 8.438, 21.956], [0.516, 4.931, 23.762], [3.791, 4.917, 21.027], [3.823, 1.43, 21.031], [6.069, 9.99, 17.198], [8.777, 5.064, 18.92], [3.085, 4.751, 16.836], [7.755, 4.522, 17.005], [9.241, 8.436, 22.698], [8.278, 8.304, 18.789], [2.883, 4.938, 22.874], [4.179, 3.066, 16.658], [7.248, 10.329, 19.298], [6.964, 3.435, 19.314], [6.194, 8.242, 18.376], [3.065, 5.136, 18.94], [4.56, 7.153, 18.227], [4.769, 10.188, 20.533], [0.516, 1.436, 23.771], [8.839, 1.165, 18.98], [9.672, 6.837, 18.318], [4.427, 8.681, 16.766], [6.48, 3.183, 15.297], [1.555, 3.183, 22.922], [0.514, 8.43, 23.769], [7.389, 6.467, 19.441], [1.197, 10.146, 19.357], [2.83, 7.683, 14.394], [3.133, 8.195, 19.225], [2.25, 3.312, 21.034], [0.546, 10.698, 14.193], [6.024, 10.675, 15.383], [5.062, 1.133, 17.889], [6.858, 1.49, 14.7], [1.982, 5.125, 14.981], [7.104, 7.073, 15.144], [7.937, 6.013, 11.914], [9.119, 0.598, 12.183], [1.889, 2.486, 14.265], [3.124, 1.422, 17.187], [7.146, 9.976, 10.737], [2.224, 10.16, 17.627], [8.808, 6.706, 13.21], [7.573, 1.698, 17.372], [2.517, 8.736, 16.075], [0.554, 8.738, 16.151], [0.862, 3.895, 14.242], [9.957, 9.892, 13.09], [9.74, 9.857, 18.651], [9.111, 2.792, 16.348], [1.309, 2.043, 10.983], [6.65, 3.339, 12.151]]}, "run_times": ["melt and quench of 2 cells with the learned potential PET-MAD, 64 runs (166 atoms): 2,218 to 4,771 s each on 4 vCPUs (AMD EPYC, Intel Xeon).", "r²SCAN relaxation, 128 runs (166 atoms): 93 to 1,556 s each on 16 vCPUs (AMD EPYC, Intel Xeon).", "HSE06 single point, 4 runs (166 atoms): 420 to 564 s each on 16 vCPUs (AMD EPYC)."]}